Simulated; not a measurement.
{"formula": "Na3Er2TmTe6", "space_group": "C2/m", "property": "relaxed structure and formation energy", "method": {"name": "r²SCAN+rVV10", "program": "our DFT code"}, "notes": ["A learned potential took the relaxation's first steps, and DFT finished it. No distortion of lower symmetry was looked for, except any that an order of spins or orbitals brings, so the crystal may be unstable against one.", "The values with spin–orbit coupling rest on a further run, with no atom moved. All the others leave it out. In our tests on six compounds, our DFT code and VASP differed by 0.01 eV per atom on average in the coupling's effect on the formation energy.", "The hull is built from a list of measured and predicted phases of these elements, in the same method. Most of those were relaxed by a learned potential and then loosely by DFT, which in a few left the potential's cell as it was.", "A label such as Na1 counts that element's sites, in the structure's order.", "The formation energy is relative to bcc Na, hcp Er (taken without spin, though weak 5d moments would lower that metal by about 20 meV per atom in r²SCAN with 4f frozen), hcp Tm (taken without spin, though weak 5d moments would lower that metal by about 25 meV per atom in r²SCAN with 4f frozen) and trigonal Te.", "Our list of phases has no other structure of this formula, so none was compared.", "Er and Tm are calculated as trivalent, with their 4f electrons held in the core, so those moments and levels are left out. Their PAW files are pslibrary's, regenerated with an added f projector that was set by agreement with VASP.", "Holding 4f in the core leaves false steps in formation energy from one lanthanide to the next. The energy above the hull mostly cancels these steps. A frozen 4f shell overstates the lanthanides' contraction. In our r²SCAN tests against measured cells, insulators' volumes were typically 2% too large with Pr or Nd and 1 to 2% too small with Dy to Tm, against 0.5% too large with Y, La or Lu. Tm's empty 4f level may really lie below the conduction band, and narrow the gap.", "The gap in r²SCAN+rVV10 is typically 20 to 30% too narrow, by our tests.", "With spin–orbit coupling a gap in r²SCAN+rVV10 is usually too narrow, so it needn't be nearer the real one than the gap without.", "Its values with spin–orbit coupling are our DFT code's without it, plus the changes that VASP finds in r²SCAN, since our DFT code can't add it with our PAW files that hold 4f electrons in the core."], "structure": {"cell": {"a": 7.535, "b": 13.049, "c": 7.835, "beta": 108.69}, "sites": [["Na", "2a", 0, 0, 0], ["Na", "4g", 0, 0.333, 0], ["Er", "4h", 0, 0.1666, 0.5], ["Tm", "2d", 0, 0.5, 0.5], ["Te", "4i", 0.2453, 0, 0.7328], ["Te", "8j", 0.2437, 0.3338, 0.7327]], "relaxed_in": "r²SCAN+rVV10", "before_relaxation": {"source": "a calculated one from the Alexandria database", "space_group": "C2/m", "cell": {"a": 7.609, "b": 13.181, "c": 7.978, "beta": 108.54}, "sites": [["Na", "2a", 0, 0, 0], ["Na", "4g", 0, 0.3329, 0], ["Er", "4h", 0, 0.1666, 0.5], ["Tm", "2d", 0, 0.5, 0.5], ["Te", "4i", 0.2443, 0, 0.7298], ["Te", "8j", 0.2427, 0.3338, 0.7297]]}}, "values": {"formation_energy_eV_per_atom": -1.55, "energy_above_hull_meV_per_atom": 0, "band_gap_eV": 1.49, "gap_is_direct": false, "least_direct_gap_eV": 2.15, "density_g_per_cm3": 6.09, "volume_Å3_per_atom": 30.41, "magnetic_order_without_4f_moments": "none", "formation_energy_with_spin_orbit_eV_per_atom": -1.535, "band_gap_with_spin_orbit_eV": 1.17, "least_direct_gap_with_spin_orbit_eV": 2.01, "dimensions_of_bonding": 3, "is_polar": false, "nearest_neighbours_Å": {"Tm–Te": 3.04, "Er–Te": 3.05, "Na–Te": 3.2}, "neighbours": {"Na1": "6 Te (4 at 3.20 and 2 at 3.21 Å) [NaTe₆ octahedron, angles 85 to 95°]", "Na2": "6 Te at 3.20 Å [NaTe₆ octahedron, angles 85 to 94°]", "Er": "6 Te at 3.05 Å [ErTe₆ octahedron]", "Tm": "6 Te at 3.04 Å [TmTe₆ octahedron]", "Te1": "1 Tm at 3.04 Å, 2 Er at 3.05 Å and 3 Na (2 at 3.20 and 1 at 3.21 Å)", "Te2": "1 Tm at 3.04 Å, 2 Er at 3.05 Å and 3 Na at 3.20 Å"}, "lowest_mixture_of_other_formulas": [{"formula": "NaErTe2", "space_group": "R-3m", "share_of_atoms": 0.667, "formation_energy_eV_per_atom": -1.552, "structure_is_by_analogy": true}, {"formula": "NaTmTe2", "space_group": "R-3m", "share_of_atoms": 0.333, "formation_energy_eV_per_atom": -1.544, "structure_is_by_analogy": true}], "energy_above_that_mixture_meV_per_atom": 0}, "notes_on_the_results": {"notes": ["Through its 6 Te, each Na shares edges with 6 Na, 4 Er and 2 Tm, and corners with 4 Er and 2 Tm. Through its 6 Te, Er shares edges with 6 Na, 3 Er and 3 Tm, and corners with 6 Na. Through its 6 Te, Tm shares edges with 6 Na and 6 Er, and corners with 6 Na.", "No moments survive from a start with parallel spins.", "The band gap is indirect, from Γ to the zone-boundary point k = (0, 1, 0). The least direct gap lies at a point near k = (0, 0.8, 0.01). Here k is in the reciprocal axes of the conventional cell.", "In VASP's r²SCAN, the gap with spin–orbit coupling is 1.20 eV, against 1.51 eV without it. Its band edges weren't searched for again with spin–orbit coupling, so its gap with that may be too wide."], "on_the_method": {"known_error": "On compounds with a large volume per atom in our tests, it missed measured formation enthalpies by 0.06 eV per atom and volumes by 1.7% on average. Its competing phases and elements may have used any of our builds. Put on one zero, their energies agreed within 0.13 meV per atom in nine of ten, but about one magnetic run in fifty ended in another state."}}, "run_times": {"relaxation_and_ground_state": ["The learned potential PET-OMat, first guess at the structure, which DFT may not use (12 atoms): 10 s on 4 vCPUs (AMD EPYC).", "Our DFT code, r²SCAN+rVV10 single point (12 atoms, 3×3×3 k-mesh, spin-polarised): 20 s on 4 vCPUs (Intel Xeon).", "Our DFT code, r²SCAN+rVV10 single point (12 atoms, 5×5×5 k-mesh): 12 s on 16 vCPUs (Intel Xeon).", "Our DFT code, r²SCAN+rVV10 relaxation (12 atoms, 3×3×3 k-mesh, 5 steps): 8 s on 16 vCPUs (Intel Xeon).", "Our DFT code, r²SCAN+rVV10 single point with band energies, 3 runs (12 atoms, 3×3×3 k-mesh): from 8 s (bands at 30 k-points) to 14 s (bands at 69 k-points) on 16 vCPUs (Intel Xeon), summing to 34 s."]}}